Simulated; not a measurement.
{"formula": "CaTa2O6", "space_group": "Pnma", "property": "the electronic permittivity and Born charges in a chosen functional, on the same structure", "method": {"name": "the electrons' response, starting from the crystal as relaxed in r²SCAN", "program": "our DFT code", "settings": {"functional": "hse06"}, "run_in": "HSE06", "by_quantity": ["birefringence: HSE06, on the structure from r²SCAN, of the electrons alone, at long wavelengths; in size", "electronic permittivity: HSE06, on the structure from r²SCAN", "refractive index: HSE06, on the structure from r²SCAN, of the electrons alone, at long wavelengths"], "in_general": "Perturbation theory in the chosen functional, with no U, gives the electrons' response to a uniform field, with local fields and exchange and correlation. The structure and magnetic order stay the ground state's, so a difference between functionals is the electrons' alone. Against about 20 crystals' measurements, the mean permittivity in PBEsol was typically 10% high, in r²SCAN 4% high and in HSE06 2% off, more at narrow gaps. Our DFT code, or in a repeat VASP, gives the permittivity and the Born charges, and our own scripts impose the crystal's symmetry and the charges' sum rule, and take square roots for the indices."}, "caution": "Some of these results are doubtful; see the notes after them.", "values": {"electronic_permittivity_in_HSE06": 4.26, "refractive_index_in_HSE06": 2.064, "birefringence_in_HSE06": 0.157}, "structure": {"cell": {"a": 11.093, "b": 7.505, "c": 5.363}, "sites": [["Ca", "4c", 0.0419, 0.25, 0.0416], ["Ta", "8d", 0.1411, 0.5056, 0.538], ["O", "4c", 0.1449, 0.25, 0.4479], ["O", "4c", 0.378, 0.25, 0.1631], ["O", "8d", 0.0241, 0.5406, 0.2712], ["O", "8d", 0.2122, 0.061, 0.8704]], "relaxed_in": "r²SCAN", "starting_structure": "a measured one from the Crystallography Open Database"}, "notes_on_the_results": {"notes": ["Our DFT code calculated the response to a field by perturbation theory in HSE06, on the structure from r²SCAN. The field's k-mesh was a little too coarse. So the response is corrected by two thirds of the change that r²SCAN shows from that mesh to a converged one, since HSE06's electronic permittivity changed by about that share in our tests. Uncorrected, its mean is 4.22.", "Electronic permittivity ε∞, with the ions held: 4.37 along a, 4.53 along b and 3.88 along c, with a mean of 4.26. Well below the gap and above the vibrations, the mean gives a refractive index of 2.064, and the birefringence is 0.157.", "Born charges in e, as means over directions: Ca +2.60 (principal values +2.28, +2.40 and +3.12), Ta +6.82 (principal values +5.35, +7.32 and +7.79), O1 −2.89 (principal values −5.83, −1.59 and −1.25), O2 −2.86 (principal values −5.50, −1.76 and −1.32), O3 −2.52 (principal values −3.70, −2.20 and −1.67), O4 −2.73 (principal values −5.21, −1.78 and −1.19)."], "on_the_method": {"caveats": ["Our DFT code calculated the response to a field by perturbation theory in HSE06, on the structure from r²SCAN. The field's k-mesh was a little too coarse. So the response is corrected by two thirds of the change that r²SCAN shows from that mesh to a converged one, since HSE06's electronic permittivity changed by about that share in our tests."]}}, "run_times": {"this_calculation": ["Our DFT code, HSE06 single point (36 atoms, 8 k-points): 1.9 min on 16 vCPUs (AMD EPYC).", "Our DFT code, HSE06 DFPT permittivity and Born charges with their ground state (36 atoms, 8 k-points): 18 min on 16 vCPUs (Intel Xeon).", "Our DFT code, r²SCAN DFPT permittivity and Born charges with their ground state, 2 runs (36 atoms): 3.0 min (8 k-points) and 7.5 min (24 k-points, 128-point k-mesh for the field's response in a reduced basis) on 16 vCPUs (Intel Xeon).", "Together these used 8.1 vCPU-hours."]}}